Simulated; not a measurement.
{"formula": "Na3Ca2SbS6", "space_group": "C2/m", "property": "spin–orbit splittings at the band edges", "method": {"name": "r²SCAN with spin–orbit coupling", "program": "dft", "known_error": "In our tests on 11 semiconductors with no atom heavier than tellurium, r²SCAN's split-off energies were typically 5% under the measured ones (in Carrier and Wei, arXiv:cond-mat/0403409), while its gaps are usually too narrow, and its spin splittings have had only one test against measurement (Sakano et al., arXiv:1205.3005)."}, "notes": ["The bands, and so the gap, were made self-consistent with spin–orbit coupling, with no atom moved.", "The crystal has an inversion, which with time reversal keeps every level twofold, so no band's spins are split.", "Coordinates of k are in the reciprocal axes of the conventional cell.", "The remaining notes are on the crystal's structure and ground state.", "The gap in r²SCAN is typically 20 to 30% too narrow, by our tests."], "structure": {"cell": {"a": 6.872, "b": 11.907, "c": 6.991, "beta": 109.26}, "sites": [["Na", "2a", 0, 0, 0], ["Na", "4g", 0, 0.3375, 0], ["Ca", "4h", 0, 0.1674, 0.5], ["Sb", "2d", 0, 0.5, 0.5], ["S", "4i", 0.2718, 0, 0.7191], ["S", "8j", 0.2267, 0.3486, 0.7266]], "relaxed_in": "r²SCAN", "starting_structure": "a calculated one from the Alexandria database"}, "values": {"r²SCAN_gap_without_the_coupling_eV": 1.31, "r²SCAN_gap_with_the_coupling_eV": 1.31, "valence_top_at": "near k = (0, 0.42, 0)", "conduction_bottom_at": "Γ", "valence_spin_splitting_meV": 0, "valence_spin_splitting_coefficient_α_eV_Å": 0, "conduction_spin_splitting_meV": 0, "conduction_spin_splitting_coefficient_α_eV_Å": 0}, "ground_state": {"method": "r²SCAN", "program": "dft", "energy_above_hull_meV_per_atom": 20, "magnetic_order": "none"}, "notes_on_the_results": {"notes": ["Without the coupling, neither edge is a threefold level that lies clear of the other bands, so no split-off energy is given."]}, "run_times": {"this_property": ["r²SCAN+SOC single point with band energies (12 atoms, 36 k-points, with a search for the band edges over many further k-points): 13 s on 16 vCPUs (Intel Xeon)."]}}